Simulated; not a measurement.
{"formula": "ZnInGaO4", "crystal": "ordered InGaZnO4", "space_group": "R3m", "property": "how much a point defect lowers the lattice thermal conductivity", "of": {"defect": "Ge on Ga's site", "site": "3a (0, 0, 0.4313)", "charge": 1, "unpaired_electrons": 0, "guest's_distance_from_that_site_in_r²SCAN_Å": 0.01, "masses_amu": {"Ge": 72.6, "Ga": 69.7}, "1e20_per_cm3_as_percent_of_the_atoms": 0.12}, "series": ["Defects on Ga's site in ordered InGaZnO4, at a charge of +1, as scatterers of heat", "Ge on Ga's site in ordered InGaZnO4, at each charge, as a scatterer of heat", "Ge on Ga's site in different crystals, at a charge of +1, as a scatterer of heat"], "method": {"programs": "VASP 6.6.1 for the forces, phono3py 4.13 for three-phonon scattering and the Boltzmann equation, FourPhonon 1.3 for four-phonon scattering, and our own scripts for the sum over the three lowest branches, isotope scattering (by Tamura's formula), relaxations, force constants and T-matrix", "steps": ["The defect's spin and starting structure were taken from a separate search of ours in VASP, among several structures. By that search's energies in r²SCAN, set against HSE06's band edges, this is its stable charge for Fermi levels from 0 to 3 eV above the valence-band top, in a gap of 3.03 eV.", "It was relaxed in r²SCAN in supercells of 63 and 175 sites, and from r²SCAN's structure in HSE06 and in PBEsol in 63, each at that method's own lattice constants, in a uniform background charge. Its distances and stretching constants are given for the large supercell in r²SCAN, and for the small one in the other two.", "In each of those, force constants were calculated for the guest and its first neighbours, and for any far-moved or spin-bearing atoms and their neighbours, by moves of ±0.02 Å, with symmetry used for equivalent atoms. In r²SCAN's small supercell that was done for the nearest 15 atoms, out to about the second neighbours, and every method takes the outer ones' part from there. HSE06 and PBEsol take the change from the small supercell to the large one from r²SCAN. Further out, to about 9 Å, the change in the force constants comes from the defect's strain and the pure crystal's third-order constants.", "Each phonon's rate of scattering is the T-matrix's, which holds to all orders for one defect in an endless crystal (after Mingo and others, 2010). It's averaged over the defect's orientations, multiplied by the concentration, and added to the phonon's other rates. A rate that is given for a frequency is a weighted mean over the phonons within about 12% of it, each scaled to it as the fourth power (or within about 20% and as the square, for the pure crystal's). So near a sharp resonance it can be far from the rate at that very frequency. Mass and bonds interfere, so their separate parts don't add up to the whole. A resonance here is a frequency at which one scattering channel's phase shift rises through an odd multiple of π/2, where that channel scatters as strongly as it can. It may be sharp or very broad, and is counted only if the shift goes on by at least 0.1π before it falls back. The shifts are found with the crystal's spectrum smoothed over about 0.2% of its highest frequency, so a resonance that needs a sharper feature of that spectrum, such as a flat band's edge, isn't counted. In 200 tests on coarser grids of frequencies and wavevectors, 96% gave the same result within 3%. In the others the lowest resonance moved by up to 60%, or was found on only one grid.", "The pure crystal was relaxed in each method, at 0 K and with no thermal expansion. HSE06's was relaxed in r²SCAN with the hybrid's change in the forces and stress added, as found in a supercell of 63 atoms.", "Its harmonic force constants come from moving each atom by ±0.02 Å, in r²SCAN in a supercell of 224 atoms. HSE06's and PBEsol's are those, plus the method's own difference from r²SCAN in 63 atoms. Each supercell has one k-point, away from Γ, and a cutoff of 420 eV. The dipoles' long-range part has VASP's Born charges in PBEsol, and the electronic permittivity in r²SCAN from our DFT code. It's multiplied by 1.07 in HSE06 and 0.89 in PBEsol, as fitted to their distant force constants.", "Its third- and fourth-order constants were fitted to the forces in small, randomly shaken supercells, in r²SCAN and in PBEsol. HSE06 has no fit of its own. It takes r²SCAN's, with the third order multiplied by 0.97, the ratio of the two methods' cubic forces in one shaken supercell.", "The conductivity is the lattice's alone, with three-phonon, four-phonon and natural isotope scattering, and is a mean over directions unless one is named. Relaxation times were summed over a mesh of 4,761 wavevectors, except in the three lowest branches, which our own script summed over 6,000 distinct ones that crowd towards Γ. There the three- and four-phonon rates are interpolated, with the three-phonon ones near Γ calculated on meshes two and four times as fine. For longer waves than were calculated, both are taken to fall as the square of the frequency. What the full solution of the Boltzmann equation adds to the relaxation times' result was taken from a mesh of 729 wavevectors, and the tunnelling between branches was added."], "known_error": "This method missed our pass mark against measurements at 300 K. For 11 impurities that give few free carriers, r²SCAN's added thermal resistivity is typically off by a factor of 1.6, either way, where the mark was 1.5. The worst three are off by 2.5 to 3, and the conductivity itself typically by 22%. Of 21 pairs of their samples that differ clearly, 15 are in the right order. A twelfth impurity gave no result. No oxide is in that check. It's much worse for dopants that give free carriers. For five in Si, 3C-SiC and GaN, the measured added resistivity is typically four times r²SCAN's, and can be far more, probably because the carriers' own scattering is left out. So these values aren't those of a crystal with that many free carriers. The change in the force constants is cut off beyond the nearest atoms, in every method alike. Against r²SCAN's own forces for a frozen sound wave, on ten dopants, that put the bonds' part of the scattering off by about 10% in the middle of the acoustic band, and by a typical factor of 1.5 (2.7 at worst) at the lowest frequencies tested, either way. Against published calculations of 12 defects, r²SCAN's added resistivity is within 40% for nine. For three shallow dopants it's about two to four times smaller than theirs, which we haven't explained."}, "results": {"r²SCAN": {"mean_conductivity_at_300_K_without_free_carriers_W_per_m_K": {"pure": 24.6, "1e17 per cm³": 24.6, "1e18 per cm³": 24.6, "1e19 per cm³": 24.6, "1e20 per cm³": 24.2, "1e21 per cm³": 21.2}, "defects_per_cm3_that_lower_it_by": {"a tenth": 6.5e+20, "half": "over 1e21"}, "with_1e20_defects_per_cm3": {"fall_at_300_K_percent": 2.0, "added_thermal_resistivity_at_300_K_m_K_per_kW": 0.81, "conductivity_at_300_K_with_part_of_the_scattering_W_per_m_K": {"the change of mass alone": 24.6, "the change of the bonds alone": 24.2}, "other_conductivities_W_per_m_K": {"across c, at 300 K": {"pure": 27.8, "with_defects": 27.3}, "along c, at 300 K": {"pure": 18.2, "with_defects": 17.9}, "at 200 K": {"pure": 43.5, "with_defects": 42.1}, "at 400 K": {"pure": 17.2, "with_defects": 17.0}, "at 600 K": {"pure": 10.6, "with_defects": 10.5}, "with boundaries that limit free paths to 20 nm, at 300 K": {"pure": 5.76, "with_defects": 5.64}, "with boundaries that limit free paths to 100 nm, at 300 K": {"pure": 10.4, "with_defects": 10.1}, "with boundaries that limit free paths to 1000 nm, at 300 K": {"pure": 17.0, "with_defects": 16.5}}, "below_which_half_of_the_heat_is_carried_by_relaxation_times_at_300_K": {"frequency_THz": {"pure": 1.7}, "free_path_nm": {"pure": 180}}, "mean_scattering_rates_of_phonons_at_300_K_per_ns": {"0.5 THz": {"by_the_defects": 0.002, "by_their_mass_alone": 1e-05, "by_their_bonds_alone": 0.0019, "in_the_pure_crystal": 1.8}, "1 THz": {"by_the_defects": 0.03, "by_their_mass_alone": 0.00017, "by_their_bonds_alone": 0.03, "in_the_pure_crystal": 8.0}, "1.5 THz": {"by_the_defects": 0.15, "by_their_mass_alone": 0.00098, "by_their_bonds_alone": 0.15, "in_the_pure_crystal": 21}, "2 THz": {"by_the_defects": 0.49, "by_their_mass_alone": 0.0026, "by_their_bonds_alone": 0.49, "in_the_pure_crystal": 37}, "3 THz": {"by_the_defects": 13, "by_their_mass_alone": 0.0051, "by_their_bonds_alone": 13, "in_the_pure_crystal": 130}, "4 THz": {"by_the_defects": 7.2, "by_their_mass_alone": 0.036, "by_their_bonds_alone": 7.1, "in_the_pure_crystal": 170}}}, "lowest_resonance": "none up to 6.1 THz, below which over 90% of the pure crystal's heat is carried", "the_guest's_neighbours": [{"to": "3 O", "distance_Å": 1.84, "stretching_constant_eV_per_Å2": 12.5}, {"to": "1 O", "distance_Å": 1.89, "stretching_constant_eV_per_Å2": 8.3}, {"to": "1 O", "distance_Å": 1.91, "stretching_constant_eV_per_Å2": 7.6}], "Ga's_neighbours_in_the_pure_crystal": [{"to": "3 O", "distance_Å": 1.92, "stretching_constant_eV_per_Å2": 7.7}, {"to": "1 O", "distance_Å": 1.95, "stretching_constant_eV_per_Å2": 5.6}, {"to": "1 O", "distance_Å": 1.97, "stretching_constant_eV_per_Å2": 5.3}], "principal_stiffnesses_against_moving_that_atom_alone_eV_per_Å2": {"Ge": [25.9, 32.5, 32.5], "Ga in the pure crystal": [17.6, 20.7, 20.7]}}, "HSE06": {"mean_conductivity_at_300_K_without_free_carriers_W_per_m_K": {"pure": 25.5, "1e17 per cm³": 25.5, "1e18 per cm³": 25.5, "1e19 per cm³": 25.4, "1e20 per cm³": 25.0, "1e21 per cm³": 21.9}, "defects_per_cm3_that_lower_it_by": {"a tenth": 6.3e+20, "half": "over 1e21"}, "with_1e20_defects_per_cm3": {"fall_at_300_K_percent": 2.0, "added_thermal_resistivity_at_300_K_m_K_per_kW": 0.8, "conductivity_at_300_K_with_part_of_the_scattering_W_per_m_K": {"the change of mass alone": 25.5, "the change of the bonds alone": 25.0}, "other_conductivities_W_per_m_K": {"across c, at 300 K": {"pure": 28.7, "with_defects": 28.1}, "along c, at 300 K": {"pure": 19.1, "with_defects": 18.8}, "at 200 K": {"pure": 44.8, "with_defects": 43.3}, "at 400 K": {"pure": 17.8, "with_defects": 17.5}, "at 600 K": {"pure": 11.0, "with_defects": 10.9}, "with boundaries that limit free paths to 20 nm, at 300 K": {"pure": 5.88, "with_defects": 5.74}, "with boundaries that limit free paths to 100 nm, at 300 K": {"pure": 10.7, "with_defects": 10.4}, "with boundaries that limit free paths to 1000 nm, at 300 K": {"pure": 17.4, "with_defects": 17.0}}, "below_which_half_of_the_heat_is_carried_by_relaxation_times_at_300_K": {"frequency_THz": {"pure": 1.7}, "free_path_nm": {"pure": 180}}, "mean_scattering_rates_of_phonons_at_300_K_per_ns": {"0.5 THz": {"by_the_defects": 0.0022, "by_their_mass_alone": 9.6e-06, "by_their_bonds_alone": 0.0022, "in_the_pure_crystal": 1.7}, "1 THz": {"by_the_defects": 0.031, "by_their_mass_alone": 0.00016, "by_their_bonds_alone": 0.031, "in_the_pure_crystal": 8.2}, "1.5 THz": {"by_the_defects": 0.15, "by_their_mass_alone": 0.00091, "by_their_bonds_alone": 0.14, "in_the_pure_crystal": 20}, "2 THz": {"by_the_defects": 0.48, "by_their_mass_alone": 0.0024, "by_their_bonds_alone": 0.48, "in_the_pure_crystal": 35}, "3 THz": {"by_the_defects": 13, "by_their_mass_alone": 0.004, "by_their_bonds_alone": 13, "in_the_pure_crystal": 120}, "4 THz": {"by_the_defects": 6.8, "by_their_mass_alone": 0.036, "by_their_bonds_alone": 6.8, "in_the_pure_crystal": 170}}}, "lowest_resonance": "none up to 6.1 THz, below which over 90% of the pure crystal's heat is carried", "the_guest's_neighbours": [{"to": "3 O", "distance_Å": 1.84, "stretching_constant_eV_per_Å2": 12.2}, {"to": "2 O", "distance_Å": 1.89, "stretching_constant_eV_per_Å2": 7.6}], "Ga's_neighbours_in_the_pure_crystal": [{"to": "3 O", "distance_Å": 1.91, "stretching_constant_eV_per_Å2": 7.0}, {"to": "2 O", "distance_Å": 1.96, "stretching_constant_eV_per_Å2": 4.8}], "principal_stiffnesses_against_moving_that_atom_alone_eV_per_Å2": {"Ge": [25.8, 33.0, 33.0], "Ga in the pure crystal": [17.0, 20.2, 20.2]}}, "PBEsol": {"mean_conductivity_at_300_K_without_free_carriers_W_per_m_K": {"pure": 23.3, "1e17 per cm³": 23.3, "1e18 per cm³": 23.3, "1e19 per cm³": 23.3, "1e20 per cm³": 22.9, "1e21 per cm³": 20.2}, "defects_per_cm3_that_lower_it_by": {"a tenth": 6.8e+20, "half": "over 1e21"}, "with_1e20_defects_per_cm3": {"fall_at_300_K_percent": 1.9, "added_thermal_resistivity_at_300_K_m_K_per_kW": 0.82, "conductivity_at_300_K_with_part_of_the_scattering_W_per_m_K": {"the change of mass alone": 23.3, "the change of the bonds alone": 22.9}, "other_conductivities_W_per_m_K": {"across c, at 300 K": {"pure": 26.2, "with_defects": 25.7}, "along c, at 300 K": {"pure": 17.5, "with_defects": 17.2}, "at 200 K": {"pure": 41.0, "with_defects": 39.7}, "at 400 K": {"pure": 16.3, "with_defects": 16.1}, "at 600 K": {"pure": 10.2, "with_defects": 10.1}, "with boundaries that limit free paths to 20 nm, at 300 K": {"pure": 5.48, "with_defects": 5.35}, "with boundaries that limit free paths to 100 nm, at 300 K": {"pure": 9.81, "with_defects": 9.57}, "with boundaries that limit free paths to 1000 nm, at 300 K": {"pure": 16.0, "with_defects": 15.7}}, "below_which_half_of_the_heat_is_carried_by_relaxation_times_at_300_K": {"frequency_THz": {"pure": 1.6}, "free_path_nm": {"pure": 190}}, "mean_scattering_rates_of_phonons_at_300_K_per_ns": {"0.5 THz": {"by_the_defects": 0.0024, "by_their_mass_alone": 1.1e-05, "by_their_bonds_alone": 0.0023, "in_the_pure_crystal": 1.9}, "1 THz": {"by_the_defects": 0.034, "by_their_mass_alone": 0.00018, "by_their_bonds_alone": 0.034, "in_the_pure_crystal": 8.4}, "1.5 THz": {"by_the_defects": 0.16, "by_their_mass_alone": 0.0011, "by_their_bonds_alone": 0.16, "in_the_pure_crystal": 22}, "2 THz": {"by_the_defects": 0.58, "by_their_mass_alone": 0.0028, "by_their_bonds_alone": 0.58, "in_the_pure_crystal": 40}, "3 THz": {"by_the_defects": 8.6, "by_their_mass_alone": 0.0068, "by_their_bonds_alone": 8.6, "in_the_pure_crystal": 120}, "4 THz": {"by_the_defects": 9.2, "by_their_mass_alone": 0.06, "by_their_bonds_alone": 9.2, "in_the_pure_crystal": 190}}}, "lowest_resonance": "none up to 5.8 THz, below which over 90% of the pure crystal's heat is carried", "the_guest's_neighbours": [{"to": "3 O", "distance_Å": 1.85, "stretching_constant_eV_per_Å2": 11.4}, {"to": "1 O", "distance_Å": 1.9, "stretching_constant_eV_per_Å2": 7.6}, {"to": "1 O", "distance_Å": 1.92, "stretching_constant_eV_per_Å2": 7.3}], "Ga's_neighbours_in_the_pure_crystal": [{"to": "3 O", "distance_Å": 1.91, "stretching_constant_eV_per_Å2": 6.9}, {"to": "1 O", "distance_Å": 1.96, "stretching_constant_eV_per_Å2": 5.1}, {"to": "1 O", "distance_Å": 1.97, "stretching_constant_eV_per_Å2": 4.8}], "principal_stiffnesses_against_moving_that_atom_alone_eV_per_Å2": {"Ge": [24.1, 29.8, 29.8], "Ga in the pure crystal": [16.3, 19.0, 19.0]}}}, "agreement": "At 300 K, 1e20 of these defects per cm³ lower the mean conductivity by 2% in r²SCAN, 2% in HSE06 and 1.9% in PBEsol. So the methods agree closely on the added resistivity, whose largest value is 1.02 times the smallest. Beside that of the Ga that it replaces, the guest's mean stiffness is 54% higher in r²SCAN, 60% higher in HSE06 and 54% higher in PBEsol. In every method the change of the bonds alone scatters more than that of mass. None of them has a resonance in the range that was searched.", "structure": {"host": {"cell_in_Å": {"r²SCAN": {"a": 3.317, "c": 25.809}, "HSE06": {"a": 3.313, "c": 25.837}, "PBEsol": {"a": 3.317, "c": 25.791}}, "sites_in_r²SCAN": [["Zn", "3a", 0.0, 0.0, -0.0004], ["In", "3a", 0.0, 0.0, 0.2153], ["Ga", "3a", 0.0, 0.0, 0.4313], ["O", "3a", 0.0, 0.0, 0.0973], ["O", "3a", 0.0, 0.0, 0.3548], ["O", "3a", 0.0, 0.0, 0.507], ["O", "3a", 0.0, 0.0, 0.9232]], "starting_structure": "a calculated one from the Materials Project"}, "the_guest's_place_in_r²SCAN_as_fractions_of_the_cell": [0.0, 0.0, 0.432], "nearby_atoms_in_r²SCAN_in_Å_from_the_guest_with_x_along_a_and_y_in_the_plane_of_a_and_b": [["Ge", 0.0, 0.0, 0.0], ["O", -1.59, 0.92, -0.01], ["O", 0.0, -1.84, -0.01], ["O", 1.59, 0.92, -0.01], ["O", 0.0, 0.0, 1.89], ["O", 0.0, 0.0, -1.91], ["Zn", -1.67, 0.97, -2.57], ["Zn", 0.0, -1.93, -2.57], ["Zn", 1.67, 0.97, -2.57], ["Ga", 1.68, -2.88, 0.0], ["Ga", 1.65, 2.89, 0.0], ["Ga", -1.65, 2.89, 0.0], ["Ga", 3.33, -0.02, 0.0], ["Ga", -3.33, -0.02, 0.0], ["Ga", -1.68, -2.88, 0.0]]}, "notes": {"on all the methods": ["These values are for this defect alone, spread at random, with no clusters or precipitates. The higher concentrations may be far more than the crystal can dissolve.", "A charged defect comes with free carriers or with other defects that balance its charge, and their own scattering is left out, as is any heat that carriers conduct. For a shallow dopant, the free carriers can scatter more than the dopant does.", "The charge's pull on the ions is included only within the supercell. In 16 tests in r²SCAN, carrying it on to 11 Å by Coulomb's law typically raised the added resistivity by about 10% (from −4 to +21%), so it's probably a little low here, unless other charges screen that pull. The rates at the lowest frequencies typically rose by half, and at most nearly threefold, while some others fell. In 56 more tests it moved the lowest resonance by over 10% in about a tenth, and at most by a factor of two.", "Spin–orbit coupling is left out.", "In r²SCAN, the added resistivity at 1e20 per cm³ changes by 0.11% without the finest mesh of wavevectors, by relaxation times, and by 1.6% if the second neighbours' own force constants come from the strain alone.", "The real material's atoms are disordered, which scatters phonons strongly. This ordered model conducts much better, so a defect lowers its conductivity by a larger share.", "The pure crystal's own force constants and scattering rates were calculated once beforehand, in 1,491 core-hours, which the runs below leave out.", "VASP prints its BRMIX warning once in a charged cell's first, rough run, since that starts from neutral atoms' density. That one is harmless."]}, "run_times": ["r²SCAN relaxation in VASP (63 atoms): 661 s on 16 vCPUs (AMD EPYC).", "r²SCAN force constants in VASP, 2 runs (63 atoms): 710 to 2,600 s each on 16 vCPUs (Intel Xeon).", "the change in the force constants, and the supercell's stability, 4 runs: 2 s each on 4 vCPUs (AMD EPYC, Intel Xeon).", "r²SCAN relaxation in VASP (175 atoms): 1,841 s on 32 vCPUs (AMD EPYC).", "r²SCAN force constants in VASP, 4 runs (175 atoms): 2,294 to 3,422 s each on 32 vCPUs (AMD EPYC, Intel Xeon).", "the T-matrix, and the Boltzmann equation in phono3py, 3 runs: 189 to 269 s each on 16 vCPUs (AMD EPYC, Intel Xeon).", "the scattering's phase shifts, for any resonances, 3 runs: 76 to 81 s each on 16 vCPUs (Intel Xeon).", "HSE06 relaxation in VASP (63 atoms): 713 s on 16 vCPUs (AMD EPYC).", "HSE06 force constants in VASP, 4 runs (63 atoms): 1,553 to 2,485 s each on 16 vCPUs (AMD EPYC).", "PBEsol relaxation in VASP (63 atoms): 194 s on 16 vCPUs (Intel Xeon).", "PBEsol force constants in VASP (63 atoms): 943 s on 16 vCPUs (AMD EPYC)."]}